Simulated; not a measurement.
{"formula": "CaPd", "space_group": "Pm-3m", "property": "electron–phonon coupling and superconductivity", "method": {"name": "Harmonic phonons and their coupling to the electrons by linear response in r²SCAN, without spin–orbit coupling, and then the isotropic Eliashberg equations, with an assumed μ* of 0.13, the conventional value (arXiv:cond-mat/9604124), which we take at the phonons' root mean square energy", "program": "dft", "known_error": "In our tests on 39 superconductors it gave 0.3 to 5.5 times the measured transition temperature, and typically 1.3 times, on 20 its λ was typically 1.5 times the value inferred from experiment, and a few metals that hardly superconduct, or don't, got transitions of up to 12 K."}, "notes": ["The mesh of phonons stands for a supercell 15 Å wide. The electrons' smearing of 0.4 eV, with which the phonons were calculated, can hide a weak charge-density wave. For the sums over the Fermi surface, the phonons and their coupling were interpolated onto a much denser mesh.", "A transition temperature of zero means that none was found down to 0.1 K.", "The remaining notes are on the crystal's structure and ground state.", "A real form can lie above another if it is made at high pressure or temperature. DFT can also misrank two forms, as r²SCAN puts rutile above anatase, and hcp Co above bcc."], "values": {"electron_phonon_coupling_lambda": 0.14, "lambda_by_the_element_that_moves": {"Ca": 0.05, "Pd": 0.09}, "three_lowest_branches_share_of_lambda_percent": 70, "most_strongly_coupled_share_of_the_zone_that_gives_half_of_lambda_percent": 29, "superconducting_temperature_K": 0.0, "superconducting_temperature_at_other_mu_star_K": {"0.10": 0, "0.16": 0}, "superconducting_temperature_anisotropic_K": 0.0, "sommerfeld_coefficient_with_phonon_enhancement_mJ_per_K2_per_mol_of_formula_units": 1.8, "states_of_both_spins_at_fermi_level_per_eV_per_atom": 0.33, "plasma_energy_eV": 4.8, "root_mean_square_fermi_speed_1e6_m_per_s": 0.76, "coupling_weighted_logarithmic_mean_phonon_energy_meV": 9.3, "coupling_weighted_root_mean_square_phonon_energy_meV": 14, "lambda_times_mean_square_phonon_energy_meV2": 28, "phonon_energy_below_which_half_of_lambda_lies_meV": 8.2, "highest_phonon_energy_meV": 29}, "structure": {"cell": {"a": 3.504}, "sites": [["Ca", "1a", 0, 0, 0], ["Pd", "1b", 0.5, 0.5, 0.5]], "relaxed_in": "r²SCAN", "starting_structure": "a calculated one from the Materials Project"}, "ground_state": {"method": "r²SCAN", "program": "dft", "energy_above_hull_meV_per_atom": 11, "magnetic_order": "none"}, "notes_on_the_results": {"notes": ["With an eighth of the points on the mesh for the Fermi surface, λ comes out 8% higher. That is usually mostly the coarser mesh's own error, and no error bar. The full mesh's density of states is within 3% of the converged one. The phonons' own mesh wasn't refined. At q = (0.5, 0, 0) and q = (0.5, 0.5, 0) in the reciprocal axes of the cell that is given, where a distortion would double the primitive cell, the phonons are merely interpolated, so an instability there could be missed.", "The remaining notes are on the crystal's structure and ground state.", "The crystal lies 11 meV per atom above another structure of this formula, one built by analogy with a form of EuPd, in space group Cmcm."]}, "run_times": {"this_property": ["r²SCAN single point (2 atoms, 256 k-points): 5 s on 4 vCPUs (AMD EPYC).", "r²SCAN relaxation, 2 runs (2 atoms, 2 steps): 6 s (2,000 k-points) and 8 s (5,324 k-points) on 4 vCPUs (AMD EPYC).", "r²SCAN DFPT electron–phonon coupling with its ground state, Boltzmann resistivity and Eliashberg equations (2 atoms, 1,458 k-points, 54-point q-mesh, 27,648-point fine k- and q-mesh): 4.6 min on 16 vCPUs (AMD EPYC).", "Together these used 75 vCPU-minutes."]}}